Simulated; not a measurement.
{"material": "amorphous Co₅₁Fe₂₉B₂₀", "nominal_atomic_percent": {"B": 20.0, "Co": 51.0, "Fe": 29.0}, "how_its_cells_were_made": "The learned potential PET-OMat-S 1.0 cooled 4 melts of about 100 atoms (starting temperature 2500 to 2800 K) at 70 to 76 K/ps, with its pressure corrected to DFT's, to 45% of their starting temperature, and then to 300 K in a few ps. VASP, in r²SCAN at one k-point, with collinear spin from a ferromagnetic start, then relaxed each glass's atoms and volume at 0 K. So fast a quench leaves more disorder than a real glass has, and the composition may really crystallise or unmix.", "cell": "Number 1 of 4. One cell's values scatter about the glass's.", "atoms_in_the_cell": {"B": 20, "Co": 50, "Fe": 29}, "structure": {"method": "A learned potential's quench, relaxed in r²SCAN by VASP.", "cubic_cell_side_angstrom": 9.994, "positions_angstrom": {"B": [[7.25, 1.68, 6.5], [2.78, 9.69, 6.43], [3.65, 5.48, 7.3], [1.18, 3.91, 9.47], [5.38, 1.43, 6.85], [6.24, 0.36, 3.97], [3.82, 5.14, 1.09], [2.68, 0.31, 9.56], [9.88, 4.04, 2.3], [8.43, 3.8, 8.35], [8.47, 5.46, 5.51], [6.81, 3.52, 3.66], [6.36, 6.74, 8.78], [8.77, 8.7, 6.03], [7.33, 5.55, 1.32], [0.37, 0.23, 2.0], [5.62, 8.05, 6.18], [0.69, 5.29, 3.44], [6.61, 0.83, 0.54], [3.72, 8.83, 9.86]], "Co": [[2.1, 8.46, 8.65], [9.53, 6.91, 6.59], [0.27, 2.51, 1.05], [8.09, 2.2, 9.65], [1.82, 6.42, 7.18], [4.45, 0.7, 0.6], [0.68, 9.07, 3.69], [1.64, 6.84, 4.81], [8.09, 9.52, 9.86], [0.6, 7.01, 0.04], [4.54, 4.46, 9.08], [2.88, 5.42, 3.14], [9.27, 4.57, 0.08], [9.76, 8.49, 8.29], [9.6, 0.55, 5.57], [5.67, 8.32, 4.05], [8.74, 0.58, 7.7], [4.93, 4.17, 3.86], [5.9, 8.66, 9.73], [9.2, 5.96, 2.0], [7.87, 5.58, 7.52], [2.02, 9.13, 1.25], [3.68, 3.12, 1.75], [8.88, 4.08, 4.04], [0.47, 4.87, 5.59], [7.14, 7.5, 2.02], [8.69, 3.14, 6.43], [2.41, 2.35, 9.87], [3.08, 7.03, 0.94], [4.16, 7.16, 8.62], [6.96, 9.79, 5.9], [0.05, 1.57, 3.46], [4.19, 2.11, 8.44], [6.75, 4.44, 5.54], [1.06, 8.73, 6.19], [6.61, 9.7, 2.12], [5.49, 6.42, 0.5], [5.7, 2.05, 5.02], [3.49, 2.49, 4.15], [9.32, 8.53, 1.63], [7.31, 7.18, 5.52], [5.7, 4.37, 1.68], [2.06, 0.6, 4.72], [5.62, 6.07, 7.12], [0.17, 4.94, 7.95], [4.27, 0.49, 3.11], [2.36, 3.71, 7.66], [4.6, 3.79, 6.51], [5.99, 2.05, 2.49], [3.35, 1.77, 6.32]], "Fe": [[4.65, 8.53, 1.74], [0.97, 2.54, 5.78], [0.13, 2.53, 8.38], [6.91, 4.7, 9.5], [1.62, 0.83, 7.69], [8.25, 9.26, 3.85], [2.72, 4.57, 5.39], [6.48, 0.76, 8.45], [4.71, 6.18, 5.03], [1.56, 4.79, 1.33], [1.25, 7.13, 2.41], [5.74, 2.64, 0.15], [9.34, 6.99, 4.14], [7.37, 8.23, 7.74], [7.92, 3.52, 1.84], [8.17, 6.97, 9.85], [3.54, 7.81, 6.33], [0.42, 0.34, 9.85], [4.29, 9.73, 7.94], [7.08, 5.72, 3.55], [6.53, 3.19, 7.7], [2.17, 1.28, 2.13], [4.88, 6.41, 2.7], [7.92, 1.84, 4.33], [8.45, 1.08, 1.74], [3.11, 8.34, 3.75], [2.44, 5.55, 9.25], [1.49, 3.34, 3.42], [4.58, 9.88, 5.43]]}}, "density": {"method": "The volume that VASP's r²SCAN gave after the learned potential's quench.", "known_error": "Against 31 measured amorphous metals it was 3% high on average, and its root-mean-square error in a change was 9%.", "g_per_cm3": 7.95}}